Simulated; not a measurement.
{"material": "amorphous SiO₂/largely crystalline HfO₂ with an oxide layer of Dy, at 10.9×10¹⁴ cations/cm²", "family": "thinner and thicker dipole layers between amorphous silica and largely crystalline hafnia", "design": {"dopant": "Dy", "codopant": null, "share": 50, "cations": 12}, "added_cations_1e14_per_cm2": {"Dy": 10.88}, "method": "Learned potentials made this structure. NEP89 quenched the two films, and PET-MAD relaxed them, and then, with every mass set to 25 u, melted the middle of the stack at 5000 K, held it at 3200 K for 4.5 ps, cooled it to 1400 K in 9 ps and then to 100 K, and relaxed it. r²SCAN in our DFT code at 500 eV (PAW, Γ point, dipole correction) then relaxed it for up to 12 steps, towards 0.12 eV/Å. Atoms tagged 0 stayed where the potentials put them, and those tagged 2 moved as one body. The undoped stacks' and crystalline oxides' values were calculated beforehand in our DFT code, with the same PAW files. A threshold shift is the vacuum step of a blank, which is the same stack with a layer of HfO₂, less this stack's. The learned potential is poor for open 4f shells, so it melted Y in place of Dy, and only the DFT relaxation tells the two apart. There Dy is trivalent, with its 4f electrons held in the core, so their levels are left out of the gap. The blank's layer has as many cations as this one. What HSE06 adds to the blank is taken from a blank with eight. No cell was tested for whether bonds still join the silica to the hafnia.", "check_against_measurements": "At this dose the method failed its check. With La, Al and Y, mean shifts from the blank were 0.37 V off, where predicting no shift gives 0.29, though the three came out in the measured order. From the stack with no layer, which wasn't the check's zero, they were 0.20 V off. The measured values were interpolated or scaled from other doses, and the other elements and quantities are unchecked at this one. Measured with Dy alone, in other stacks: about −0.25 V from a 1 nm cap, of which an unknown share reached the interface (Van Elshocht et al., Journal of Vacuum Science and Technology B 27, 209, 2009).", "limits": "There is no silicon channel, gate metal or fixed charge, and the layer was put at the interface by hand. The potentials have no explicit long-range electrostatics. PET-MAD's energies favour large dipoles more than r²SCAN's do, so it probably exaggerates differences between layers. The slab's free faces can set its gap. The melt's height is fixed by an assumed volume for each oxide, which the added thickness mostly repeats.", "note": "This is one small glass. Its step scatters from glass to glass by 0.6 to 1.2 V, depending on the layer, so only the mean of many is a prediction. A state's shares are as our DFT code divides it among the atoms, and another division would give other shares.", "caution": "Some of these results are doubtful; see the notes after them.", "zero_of_the_shifts": "The blank only adds HfO₂ to HfO₂, which should shift nothing, yet its vacuum step lies 0.41 ± 0.05 V from that of the stack with no layer, for an unknown cause. So the zero of these shifts is unsure by about that much, and those from the blank were mostly more negative than the measured ones.", "threshold_shift_of_all_cells_V": {"mean": -0.648, "standard_error": 0.07, "cells": 127, "mean_from_the_stack_with_no_layer": -0.243}, "r2SCAN": {"vacuum_step_hafnia_less_silica_eV": -1.952, "slab_gap_eV": 3.697, "highest_filled_state_shares": {"O": 0.94, "Si": 0.02, "Hf": 0.01, "Dy": 0.03}, "lowest_empty_state_shares": {"O": 0.39, "Si": 0.0, "Hf": 0.61, "Dy": 0.0}, "threshold_shift_V": 0.235, "largest_force_left_eV_per_angstrom": 0.236, "dopants": {"Dy": {"effective_coordination_number": 5.28, "oxygen_bond_angstrom": 2.255, "share_of_its_oxygens_on_Si": 0.33, "share_of_its_oxygens_on_Hf": 0.5}}, "Si_O_Si_bridges": 44, "oxygens_on_one_Si": 9, "O_O_bonds": 0}, "structure_from_the_learned_potentials": {"cell_angstrom": [10.5, 10.5, 30.0], "elements": "O O Si O O O O O O Si Si Si Si O O Si O Si O O O Si Si O O Si O O Si O O O O Si O Si Si O O Si O O O O O O O O Si O O O Si O O O O Si Si Si Si O Si Si O O O O O Si O O Hf O O Hf O Hf Hf O O O Hf Hf O O Hf O Hf O Hf O O O Hf O Hf O O O O O Hf O O O O O O O O O O O O O O O O Hf O O Hf Hf O O O Hf O O Hf Hf O O O Hf O O Hf Hf O Hf Hf Hf Dy O Dy Dy Dy Dy O O O Dy O O Dy O O Dy O Dy O O Dy O Dy O O O O Dy O O", "tags": "110010010100100011101110111010101001111001101001011001010110000100111010212121212121211122222212111112212222111211112111111211222211222212212122111111111111111111111111111111", "positions_angstrom": [[10.284, 2.566, 12.501], [4.37, 8.526, 9.662], [0.344, 5.976, 5.943], [9.718, 9.804, 5.132], [4.075, 1.846, 9.74], [4.152, 6.838, 7.63], [7.251, 0.693, 5.016], [8.614, 4.168, 11.167], [0.529, 8.757, 7.25], [6.633, 9.289, 12.254], [0.458, 9.596, 8.623], [3.5, 6.407, 6.203], [5.144, 5.283, 11.601], [6.832, 5.11, 6.493], [0.654, 3.058, 7.675], [5.507, 4.121, 6.362], [6.974, 10.477, 9.45], [9.188, 8.337, 10.648], [7.814, 5.47, 8.897], [6.113, 8.684, 7.636], [1.726, 2.664, 9.957], [5.122, 3.042, 9.396], [8.049, 5.52, 10.505], [4.323, 5.068, 5.746], [10.362, 8.769, 11.726], [1.437, 9.589, 11.507], [5.037, 4.888, 13.166], [5.189, 3.599, 7.87], [0.589, 2.126, 8.966], [5.562, 2.706, 5.49], [6.663, 5.886, 11.293], [8.28, 10.356, 7.219], [6.069, 0.267, 11.818], [6.818, 10.139, 7.903], [4.544, 0.043, 5.1], [2.859, 1.924, 10.857], [6.801, 1.641, 16.01], [7.316, 8.992, 13.673], [9.502, 9.081, 9.26], [5.759, 1.071, 5.653], [3.595, 9.379, 7.25], [4.009, 6.407, 11.254], [6.534, 2.436, 9.912], [9.48, 6.137, 6.873], [3.299, 2.611, 12.225], [8.721, 3.647, 7.224], [3.735, 7.748, 5.241], [1.434, 9.171, 9.831], [0.486, 8.895, 5.616], [9.722, 2.302, 9.775], [9.142, 6.712, 10.718], [1.92, 6.02, 6.421], [4.563, 8.34, 8.054], [8.208, 1.453, 11.539], [1.916, 9.595, 5.172], [4.821, 4.24, 10.419], [0.292, 7.362, 5.047], [4.071, 7.992, 11.155], [6.918, 1.054, 10.651], [8.717, 0.44, 5.748], [3.476, 9.358, 5.622], [0.119, 4.393, 5.464], [10.071, 3.192, 6.459], [9.267, 2.68, 11.287], [9.642, 1.796, 5.746], [0.574, 0.648, 8.246], [2.72, 8.554, 11.916], [2.223, 0.493, 11.2], [8.221, 2.189, 15.425], [8.234, 5.179, 7.36], [5.253, 8.401, 12.216], [5.866, 0.78, 7.249], [6.695, 5.938, 23.457], [10.264, 3.192, 21.101], [4.946, 7.051, 23.166], [6.681, 6.586, 18.669], [6.693, 4.565, 24.929], [4.823, 4.432, 20.875], [1.447, 3.274, 24.557], [6.702, 8.368, 21.238], [3.196, 4.565, 24.928], [6.7, 0.468, 21.256], [8.446, 8.524, 24.553], [3.265, 1.713, 19.701], [1.448, 9.779, 22.97], [1.44, 0.311, 19.212], [8.604, 4.412, 20.86], [6.566, 7.779, 17.066], [3.194, 5.938, 23.455], [3.195, 9.815, 24.929], [10.196, 0.691, 23.453], [10.196, 4.567, 24.93], [3.196, 2.124, 24.984], [6.696, 7.374, 24.982], [1.439, 9.562, 20.889], [1.447, 4.529, 22.973], [10.198, 6.988, 19.429], [8.278, 7.919, 19.15], [4.718, 5.425, 19.072], [6.782, 2.351, 17.55], [4.96, 0.162, 19.194], [8.444, 4.529, 22.974], [8.446, 3.274, 24.557], [10.216, 0.39, 21.292], [10.196, 2.126, 24.981], [3.195, 7.374, 24.98], [4.946, 1.803, 23.167], [10.196, 7.377, 24.981], [6.682, 0.048, 16.406], [1.449, 8.197, 19.41], [10.109, 8.371, 20.972], [8.444, 9.779, 22.969], [10.409, 7.645, 17.504], [8.439, 0.12, 19.167], [5.279, 2.773, 19.81], [3.174, 0.394, 21.305], [8.445, 7.054, 23.166], [3.195, 5.716, 21.261], [6.71, 5.286, 21.111], [6.732, 1.35, 19.372], [1.48, 5.645, 19.178], [8.196, 2.708, 19.845], [10.168, 1.708, 19.665], [6.695, 0.688, 23.457], [1.474, 2.818, 19.388], [3.178, 3.197, 21.112], [10.195, 9.817, 24.923], [1.447, 8.524, 24.553], [4.945, 9.776, 22.972], [1.447, 1.806, 23.166], [8.356, 9.372, 20.852], [1.459, 4.339, 20.807], [4.947, 4.527, 22.971], [6.696, 2.124, 24.983], [6.696, 9.815, 24.928], [4.946, 8.522, 24.556], [10.226, 5.709, 21.26], [8.445, 1.805, 23.166], [3.195, 0.688, 23.457], [3.193, 7.028, 19.48], [1.445, 7.054, 23.165], [5.036, 9.378, 20.866], [10.195, 5.939, 23.457], [4.947, 3.273, 24.555], [4.953, 3.804, 17.348], [3.51, 2.242, 17.814], [10.039, 8.46, 14.094], [4.799, 9.198, 17.094], [1.562, 2.961, 16.996], [3.746, 3.248, 14.161], [8.728, 5.384, 19.072], [10.043, 2.147, 17.723], [0.128, 4.601, 16.536], [8.703, 3.821, 17.124], [3.173, 4.528, 16.15], [10.132, 9.958, 15.748], [1.336, 9.388, 17.343], [2.997, 7.621, 17.523], [6.759, 5.16, 17.234], [1.593, 6.194, 16.447], [1.11, 10.076, 13.214], [2.977, 9.075, 14.243], [8.595, 7.463, 15.339], [5.454, 2.4, 15.403], [8.47, 8.965, 16.982], [1.758, 2.266, 14.974], [6.532, 7.19, 14.77], [5.079, 7.959, 19.23], [1.435, 7.659, 14.852], [4.746, 8.233, 15.116], [3.259, 8.392, 21.028], [0.009, 1.384, 14.242], [2.965, 10.064, 16.181], [7.739, 8.788, 11.182]]}, "structure_after_r2SCAN": {"cell_angstrom": [10.5, 10.5, 30.0], "elements": "O O Si O O O O O O Si Si Si Si O O Si O Si O O O Si Si O O Si O O Si O O O O Si O Si Si O O Si O O O O O O O O Si O O O Si O O O O Si Si Si Si O Si Si O O O O O Si O O Hf O O Hf O Hf Hf O O O Hf Hf O O Hf O Hf O Hf O O O Hf O Hf O O O O O Hf O O O O O O O O O O O O O O O O Hf O O Hf Hf O O O Hf O O Hf Hf O O O Hf O O Hf Hf O Hf Hf Hf Dy O Dy Dy Dy Dy O O O Dy O O Dy O O Dy O Dy O O Dy O Dy O O O O Dy O O", "tags": "110010010100100011101110111010101001111001101001011001010110000100111010212121212121211122222212111112212222111211112111111211222211222212212122111111111111111111111111111111", "positions_angstrom": [[10.454, 2.683, 12.412], [4.391, 8.508, 9.644], [0.344, 5.976, 5.943], [9.718, 9.804, 5.132], [4.298, 1.825, 9.665], [4.152, 6.838, 7.63], [7.251, 0.693, 5.016], [8.661, 4.223, 11.192], [0.529, 8.757, 7.25], [6.652, 9.444, 12.355], [0.458, 9.596, 8.623], [3.5, 6.407, 6.203], [5.353, 5.284, 11.589], [6.832, 5.11, 6.493], [0.654, 3.058, 7.675], [5.507, 4.121, 6.362], [7.024, 10.396, 9.472], [9.269, 8.39, 10.734], [7.846, 5.48, 8.903], [6.113, 8.684, 7.636], [1.856, 2.347, 9.959], [5.314, 3.034, 9.365], [8.141, 5.575, 10.494], [4.323, 5.068, 5.746], [10.554, 8.74, 11.686], [1.673, 9.578, 11.422], [5.287, 4.831, 13.124], [5.189, 3.599, 7.87], [0.658, 2.104, 8.948], [5.562, 2.706, 5.49], [6.805, 6.016, 11.316], [8.28, 10.356, 7.219], [6.172, 0.408, 11.802], [6.818, 10.139, 7.903], [4.544, 0.043, 5.1], [3.12, 1.756, 10.788], [7.318, 1.821, 15.771], [6.996, 9.29, 13.889], [9.532, 9.131, 9.33], [5.759, 1.071, 5.653], [3.595, 9.379, 7.25], [4.188, 6.366, 11.254], [6.755, 2.415, 9.766], [9.48, 6.137, 6.873], [3.481, 2.557, 12.108], [8.721, 3.647, 7.224], [3.735, 7.748, 5.241], [1.527, 9.276, 9.773], [0.486, 8.895, 5.616], [9.827, 2.454, 9.742], [9.22, 6.773, 10.682], [1.92, 6.02, 6.421], [4.563, 8.34, 8.054], [8.373, 1.465, 11.475], [1.916, 9.595, 5.172], [5.108, 4.219, 10.42], [0.292, 7.362, 5.047], [4.141, 7.94, 11.112], [7.072, 1.066, 10.594], [8.717, 0.44, 5.748], [3.476, 9.358, 5.622], [0.119, 4.393, 5.464], [10.071, 3.192, 6.459], [9.375, 2.752, 11.26], [9.642, 1.796, 5.746], [0.574, 0.648, 8.246], [2.723, 8.332, 11.829], [2.856, 0.224, 11.177], [8.717, 2.231, 15.072], [8.234, 5.179, 7.36], [5.244, 8.564, 12.153], [5.866, 0.78, 7.249], [7.194, 6.031, 23.021], [10.746, 3.289, 20.662], [5.445, 7.144, 22.73], [7.153, 6.684, 18.268], [7.193, 4.658, 24.493], [5.352, 4.49, 20.446], [1.947, 3.367, 24.121], [7.198, 8.441, 20.878], [3.696, 4.658, 24.492], [7.186, 0.519, 20.753], [8.946, 8.617, 24.117], [3.83, 1.803, 19.294], [1.948, 9.872, 22.534], [1.84, 0.329, 18.749], [9.066, 4.455, 20.417], [7.031, 7.988, 16.763], [3.694, 6.031, 23.019], [3.695, 9.908, 24.493], [10.695, 0.784, 23.017], [10.695, 4.66, 24.494], [3.695, 2.217, 24.548], [7.195, 7.467, 24.546], [1.901, 9.654, 20.459], [1.947, 4.622, 22.537], [10.662, 7.078, 19.034], [8.739, 7.979, 18.793], [5.262, 5.507, 18.66], [7.37, 2.735, 17.195], [5.396, 0.237, 18.786], [8.943, 4.622, 22.538], [8.946, 3.367, 24.121], [10.709, 0.49, 20.894], [10.695, 2.219, 24.545], [3.694, 7.466, 24.544], [5.445, 1.896, 22.731], [10.695, 7.47, 24.545], [7.2, 0.357, 16.537], [1.908, 8.18, 19.107], [10.566, 8.467, 20.579], [8.944, 9.872, 22.533], [10.851, 7.768, 17.146], [9.008, 0.187, 18.732], [5.799, 2.827, 19.378], [3.633, 0.499, 20.884], [8.945, 7.146, 22.73], [3.709, 5.792, 20.848], [7.209, 5.393, 20.706], [7.244, 1.368, 18.778], [2.034, 5.653, 18.706], [8.619, 2.691, 19.57], [10.613, 1.787, 19.256], [7.195, 0.781, 23.021], [1.979, 2.814, 19.048], [3.704, 3.296, 20.695], [10.694, 9.91, 24.487], [1.946, 8.617, 24.117], [5.445, 9.869, 22.536], [1.947, 1.898, 22.73], [8.828, 9.466, 20.449], [1.961, 4.396, 20.375], [5.446, 4.62, 22.535], [7.196, 2.217, 24.547], [7.196, 9.908, 24.492], [5.446, 8.615, 24.12], [10.713, 5.78, 20.795], [8.945, 1.898, 22.73], [3.695, 0.781, 23.021], [3.687, 7.126, 19.16], [1.945, 7.147, 22.729], [5.552, 9.471, 20.467], [10.694, 6.032, 23.021], [5.446, 3.366, 24.119], [5.441, 3.945, 16.977], [3.993, 2.388, 17.419], [10.607, 8.467, 13.932], [5.217, 9.266, 16.798], [2.006, 3.18, 16.743], [4.099, 3.142, 14.005], [9.132, 5.423, 18.602], [10.448, 2.47, 17.381], [0.667, 4.854, 16.114], [9.217, 4.129, 16.612], [3.657, 4.603, 15.815], [10.579, 10.064, 15.505], [1.834, 9.471, 16.901], [3.479, 7.836, 17.274], [7.182, 5.446, 16.624], [2.271, 6.316, 16.131], [1.351, 10.195, 13.005], [3.576, 9.161, 13.924], [8.942, 7.652, 14.952], [5.944, 2.42, 15.126], [8.946, 9.098, 16.688], [2.115, 2.311, 14.82], [6.854, 7.099, 14.706], [5.588, 8.023, 18.891], [1.989, 7.918, 14.748], [4.924, 7.916, 15.016], [3.753, 8.511, 20.648], [0.337, 1.454, 14.094], [3.53, 10.222, 15.787], [7.9, 8.868, 11.469]]}, "notes_on_the_results": {"known_limit": "Where our DFT code holds a lanthanide's 4f shell in the core, it uses pslibrary's PAW files with an added f projector. That projector was set by agreement with VASP, so a repeat in VASP isn't wholly independent. "}, "run_times": ["melt and quench of 2 cells with the learned potential PET-MAD, 64 runs (174 atoms): 2,479 to 5,408 s each on 4 vCPUs (AMD EPYC, Intel Xeon).", "r²SCAN relaxation in our DFT code, 127 runs (174 atoms): 151 to 1,354 s each on 16 vCPUs (AMD EPYC, Intel Xeon).", "HSE06 single point in our DFT code, 4 runs (174 atoms): 646 to 1,273 s each on 16 vCPUs (AMD EPYC, Intel Xeon)."]}